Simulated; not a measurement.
{"formula": "SrPd3CuB", "space_group": "P6/mmm", "property": "optical response and colour of a metal", "method": {"name": "r²SCAN", "program": "dft", "known_error": "In our tests on 21 metals, its reflectance near 633 nm missed the measured one by 4 percentage points in the median, but by 19 to 28 in copper, TiN and AuAl₂, and in an earlier test by 38 in VN."}, "notes": ["The spectrum is that of independent particles, without local fields or spin–orbit coupling. The free electrons' damping isn't calculated, but taken as 0.1 eV. The transitions between bands are smeared by 0.1 eV, and their lifetimes, which would smooth peaks and dips, are left out.", "A reflectance is a flat surface's at normal incidence, and the colour is that of its mirror reflection in daylight. They and ε are means over polarisations. The film is free-standing and has that mean ε, and the sunlight is AM1.5G. The sphere is far smaller than the wavelength, and a value for a range is a mean over photon energy.", "The lowest plasmon is taken as the first energy at which ε₁ rises through zero with an ε₂ under 2, or under 5 if that zero is sharp. The strongest peak of energy loss can lie far higher. Over 8 eV ε₁ often grazes zero, so the plasmon can be many eV wide, and another zero could have counted. Its energy hasn't been tested against measurement."], "values": {"unscreened_plasma_energy_of_free_electrons_eV": 4.07, "least_unscreened_plasma_energy_over_polarisations_eV": 2.58, "polarisation_of_plasmon_and_onset": "along c", "lowest_plasmon_eV": 8.05, "interband_onset_eV": null, "reflectance_percent": {"450 nm": 55, "550 nm": 59, "633 nm": 59, "650 nm": 59}, "permittivity_at_633_nm": {"ε1": -2.7, "ε2": 24}, "interband_ε2": {"0.5 eV": 55, "0.75 eV": 30, "1 eV": 22, "1.25 eV": 15, "1.5 eV": 14, "2 eV": 23, "3 eV": 9.1, "5 eV": 5.1}, "plasmonic_quality_−ε1/ε2_at_633_nm": 0.11, "colour_CIELAB": {"L*": 81, "a*": 0, "b*": 3, "C*": 3}, "sunlight_absorbed_by_an_opaque_piece_percent": 42, "daylight_through_a_10_nm_film_percent": 24, "width_of_hyperbolic_range_eV": 0.0, "absorption_of_a_small_sphere_in_water_um2_per_um3": {"400 to 700 nm": 19, "700 to 1350 nm": 6.5}, "mean_interband_ε2_from_800_to_2500_nm": 25}, "structure": {"cell": {"a": 5.558, "c": 7.2}, "sites": [["Sr", "1a", 0, 0, 0], ["Sr", "1b", 0, 0, 0.5], ["Pd", "6i", 0.5, 0, 0.2956], ["Cu", "2c", "1/3", "2/3", 0], ["B", "2d", "1/3", "2/3", 0.5]], "relaxed_in": "r²SCAN", "starting_structure": "a calculated one, made by putting other elements into a structure from the Materials Project or the Crystallography Open Database and relaxing it with the learned potential PET-OMat"}, "ground_state": {"method": "r²SCAN", "program": "dft", "energy_above_hull_meV_per_atom": 0, "magnetic_order": "none"}, "notes_on_the_results": {"notes": ["The free electrons' plasma energy is 4.07 eV (2.6 across c and 6.0 along c). The plasmon is given for light polarised along c, where the crystal conducts best. That polarisation's ε₁ first rises through zero at 1.50 eV, but with an ε₂ of 17 that is too damped to count as a plasmon. The lowest zero that is sharp, or has little loss, is the plasmon at 8.05 eV.", "Up to 8 eV, the mean ε₂ of the transitions between bands has a local peak of 26 at 1.9 eV. For light polarised along c, the ε₂ of the transitions between bands is already over 1 at 0.3 eV, the lowest energy that is looked at, so no onset is given. A clear window, in which it stays under 1 just above the plasmon, is looked for only where the plasmon lies under 5 eV.", "At 633 nm, by axis, ε is 2.3 + 24i across c and −13 + 25i along c. Depending on the polarisation, it reflects 55% across c and 68% along c, a contrast of 13 points.", "The absorption of a small sphere of it in water has no strong, clear peak between 0.5 and 5 eV, but rises to 75 μm² per μm³ by 5 eV. The sphere's plasmon needs ε₁ near −3.5 and a small ε₂.", "From 5.87 eV to 6.95 eV, ε₁ is negative for one polarisation and positive for another, and that is the widest of several such stretches. But to count as hyperbolic it has to be larger in size than ε₂ in both, and no such range is 0.05 eV wide. Within that stretch it comes nearest at 6.44 eV, where ε is −1.1 + 3.7i across c and 0.91 + 3.9i along c."]}, "run_times": {"this_property": ["r²SCAN single point with independent-particle optics (12 atoms, 384 k-points, 185 bands, k·p interpolation between the k-points): 2.5 min on 4 vCPUs (AMD EPYC)."]}}